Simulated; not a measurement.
{"formula": "KBi2CuS4", "space_group": "Cmc2_1", "property": "point defect", "of": {"defect": "K on Cu's site"}, "method": {"name": "r²SCAN supercell at one k-point, searched from several starting structures in PBEsol, corrected for its size, and set against HSE06's band edges", "program": "VASP 6.6.1, with our DFT code for the band edges and the permittivity, and pydefect 0.10.1 for the correction", "known_error": "This sort of defect wasn't checked systematically, but donors' levels deeper than 0.1 eV were 0.4 eV from measured ones on average, and anion vacancies' 0.6 eV, and localised holes were up to 0.8 eV too deep; formation energies were 0.5 eV off for Schottky and Frenkel pairs, nearly all in halides, and a like calculation of neutral oxygen vacancies was 0.8 eV off."}, "notes": ["Charges from +2 to −2 were calculated, in a supercell of 80 atoms whose images lie 12.2 Å apart. There, at one mean-value k-point, away from Γ, VASP relaxed 18 defect structures with PBEsol, and then, with r²SCAN, the best at each charge that the defect held. A relaxation stops, often at its first step in the second functional, once it is predicted to gain under 4 meV more in the first or 8 meV in the second, and that gain is counted. One that runs out of steps may have up to 50 meV left. The size correction (after Kumagai and Oba) uses a static permittivity of 30 to over 200 by axis.", "The remaining notes are on the crystal's structure and ground state.", "The ground state's two gaps alone don't show whether spin–orbit coupling has inverted the bands.", "r²SCAN puts Cu's and Ag's filled d levels too high, so such a compound's gap is typically 0.6 to 1.1 eV too narrow, and can close.", "With spin–orbit coupling a gap in r²SCAN is usually too narrow, unless the bands are inverted, so it needn't be nearer the real one than the gap without."], "caution": "Some of these results are doubtful; see the notes after them.", "structure": {"cell": {"a": 4.022, "b": 13.821, "c": 14.33}, "sites": [["K", "4a", 0, 0.1112, 0], ["Bi", "4a", 0, 0.3493, 0.2098], ["Bi", "4a", 0, 0.3817, 0.827], ["Cu", "4a", 0, 0.1486, 0.5262], ["S", "4a", 0, 0.0158, 0.78], ["S", "4a", 0, 0.2546, 0.373], ["S", "4a", 0, 0.2671, 0.6431], ["S", "4a", 0, 0.4289, 0.0065]], "relaxed_in": "r²SCAN", "starting_structure": "a measured one from the Crystallography Open Database"}, "values": {"host_band_gap_eV": 1.5, "stable_charges": [1, 0], "transition_levels": [{"charges": "+1/0", "above_valence_band_eV": 0.26, "below_conduction_band_eV": 1.24}], "formation_energy_with_fermi_level_at_valence_band_top_eV": {"+2": 2.16, "+1": 1.96, "0": 2.22, "-1": 3.95, "-2": 5.26}, "formation_energy_with_fermi_level_in_mid_gap_eV": 2.22, "growth_for_these_energies": {"favours_the_defect": "most", "chemical_potentials_from_elements_at_0_K_eV": {"K": -2.29, "Cu": 0.0}, "in_equilibrium_with": ["solid BiCuS₂ from the Materials Project", "solid KBiS₂ from the Materials Project"]}, "unpaired_electrons": {"+1": 1, "0": 0}}, "ground_state": {"method": "r²SCAN", "program": "our DFT code", "energy_above_hull_meV_per_atom": 1, "magnetic_order": "none"}, "notes_on_the_results": {"notes": ["Aligned by the mean electrostatic potential, HSE06's valence-band top lies 0.61 eV below r²SCAN's, and its conduction-band bottom 0.01 eV above r²SCAN's, whose gap is 0.87 eV with the supercell's settings. These values leave out spin–orbit coupling, which narrows the ground state's gap by 0.58 eV. Unless it is said below, a deep level stays put while those edges move, so its depth changes by that edge's shift.", "At the level (+1/0) the hole is localised on a pair of Cu that were 3.93 Å apart. Its energy is taken from the orbital that it empties, in the distorted cell with that orbital filled, since r²SCAN would spread it out, and moves with the valence-band top from r²SCAN to HSE06. In our tests holes that spread this far over their neighbours came out 0.2 to 0.3 eV too deep in a cell of the usual size. No negative state was found to be stable in the gap (though the crossing (0/−2) lies only 0.02 eV inside the conduction band).", "At a charge of 0, it has 4 S at 2.80 to 2.98 Å and 2 Bi at 3.33 Å, where Cu had 4 S at 2.30 to 2.64 Å and 2 Bi at 3.31 Å, and lies 0.4 Å off the site. At a charge of +1 the defect has the localised hole. It is shared by two Cu, which close from 3.93 to 3.79 Å and hold 28% and 25% of its orbital.", "At a charge of −2 it or the atoms near it can rearrange, but the best such structure that was found misses being stable by 0.04 eV where it comes nearest: it has 4 S at 2.81 to 3.13 Å and 2 Bi at 3.30 to 3.40 Å, where Cu had 4 S at 2.30 to 2.64 Å and 2 Bi at 3.31 Å, and lies 0.7 Å off the site, and 2 S atoms have moved 0.8 to 1.1 Å off their sites.", "The following capture's numbers are only for information, and aren't settled, since the carrier is loosely trapped, and in GaN such a one's emission came out 0.8 eV too low. At a charge of +1 the defect can capture an electron from the conduction-band bottom, which frees 1.24 eV. The atoms then move, by 4.6 amu^½ Å in mass-weighted distance, and give 0.24 eV to phonons, so the emission peaks at 0.99 eV. Of that relaxation, 0.11 eV is the correction for the cell's size, mostly for the ions' polarisation beyond it. The motion and its forces are only those within the cell. By the forces that set off that motion, the phonons' mean energy is 21 meV, and so the Huang–Rhys factor is 11. That makes the band 0.17 eV wide at half its height in the cold, and 0.27 eV at 300 K. The two states' parabolas cross 1.0 eV up, which is the classical barrier to capture without light. Any error in HSE06's gap passes into these energies.", "At a charge of −1, where it isn't stable, the last carriers may be the band's own, which only so small a cell holds near the defect. At a charge of +1 the hole is no deeper than so loose a carrier can come out too deep, so it may not be localised at all. An electron that might trap itself beside it wasn't sought. Only the nearest neighbours are listed, so longer bonds may be left out."]}, "run_times": {"this_property": ["Our DFT code, r²SCAN single point (16 atoms, 24 k-points): 19 s on 4 vCPUs (AMD EPYC).", "Our DFT code, HSE06 single point (16 atoms, 40 k-points): 87 s on 32 vCPUs (AMD EPYC).", "Our DFT code, r²SCAN single point with band energies (16 atoms, 54 k-points, bands at 4 k-points): 24 s on 4 vCPUs (AMD EPYC).", "Our DFT code, r²SCAN DFPT Γ-point phonons, permittivity and Born charges with their ground state (16 atoms, 80 k-points, 363-point k-mesh for the density and further k-points of its own for the field's response): 12 s on one H100 GPU.", "Our DFT code, r²SCAN DFPT Γ-point phonons with their ground state (16 atoms, 240 k-points): 2.5 min on 16 vCPUs (AMD EPYC).", "pydefect, finite-size charge corrections, 23 runs: 2 to 8 s each on 4 vCPUs, summing to 76 s.", "Its runs, timed or not, include those on the perfect crystal, and any on an element, but not those behind its hull of competing phases."]}}